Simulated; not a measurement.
{"conductor": "Ru (hcp)", "boundary": "(11-22)[1-100] symmetric tilt boundary", "disorientation_deg": 65, "guest": "Ni", "series": ["The resistance that guests add to the (11-22)[1-100] symmetric tilt boundary of Ru (hcp)", "The resistance that Ni adds to conductors' grain boundaries"], "method": "Landauer transmission at zero bias between two semi-infinite perfect crystals, from plane-wave PAW DFT in our DFT code, in r²SCAN, PBEsol and LAK (the meta-GGA of Lebeda, Aschebrock and Kümmel), all on one structure. The junction's potential comes from a slab of 86 atoms, with about 15 Å or more of each crystal, k-points that span 38 Å or more, a Gaussian smearing of 0.1 eV and no search for lower electronic states. Each crystal's potential comes from a bulk run of its own. The plane waves fade out smoothly around 480 eV in r²SCAN, 360 eV in PBEsol and 570 eV in LAK. The conductance per area, G, is averaged over the electrons' energies at 300 K, with the atoms at rest, and is summed over 669 inequivalent k-points in r²SCAN, which the program refined. With G₁ and G₂ the perfect crystals' ballistic conductances, the specific resistance is 1/G − (1/G₁ + 1/G₂)/2, a formula that takes the arriving electrons' directions to be randomised. 1 fΩ m² is 10⁻¹⁵ Ω m². Those sizes and methods are of the cell with 4.23 guests per nm². The clean boundary has the same cutoffs, in its own repeat.", "structure_found_by": "The clean boundary is flat, ordered and at 0 K. 2,347 trials on interatomic potentials, ranked by the learned potential PET-MAD, proposed its forms. r²SCAN relaxed the best in a periodic bicrystal, whose boundaries are about 13 Å apart, and this is the lowest that ended soundly, or the simplest that ties with it. It was then set between two perfect crystals at r²SCAN's lattice, which were held at the offset of that bicrystal's grains, and r²SCAN relaxed the 20 Å between them again, in a slab with about 7 Å or more of each. At 1.06 guests per nm², a learned potential proposed the guest's sites, r²SCAN relaxed 4 of them, and the lowest sound one was taken. Each denser cell starts from that site in a smaller repeat, with no new search, so it needn't be the lowest form at its coverage, and whether it would form wasn't calculated. Every cell was relaxed as a bicrystal with guests at one of its two boundaries, whose grains could part and slide, and then between perfect crystals as the clean one was. The guests are an ordered array, and not a random one. The dilute guest had no moment over 0.1 μB, so no cell has spin.", "tests": "On 15 ordered grain boundaries in 11 conductors, 25 Å of each crystal in the slab changed the resistance by at most 0.5%. Relaxing a region about 10 Å thicker around each of those boundaries changed its resistance by at most 2%. As a second code, SIESTA with TBtrans repeated 200 of our smaller ordered boundaries in PBEsol, on the same structures and by the same formula. Of those, 95 had a guest, and 183 were drawn at random. It gave no result on 2 more. Our DFT code's whole resistance differed from SIESTA's by a median 1.3%, and by at most 20%. In seven null tests, in which the guest was the host's own atom in a shaken supercell, the resistance came within 1.5% of the clean boundary's, and our margin for a real change is twice that. Without the refined run, what the guests add in the main method moved by a median 0.2% of the clean boundary's resistance, and by at most 3%, in 51 cells of 19 cases. A null test at copper's coherent twin was then 3.6% off, so without that run the margin is 7% at a boundary that reflects under a tenth.", "lab_check": "We found no usable measurement of what a known amount of an impurity adds to a boundary's resistance. On elemental metals' clean boundaries this method missed its lab check, as in earlier studies, since real polycrystals resisted up to several times as much.", "the_dilute_site": {"about": "In r²SCAN, PBEsol and RPBE, on r²SCAN's structures, scaled to each method's lattice, at a fixed length and at 0 K. A negative energy favours the boundary over the guest's lowest site in the bulk. In 20 tests, twice the area moved such an energy by about 0.04 eV on average (3 to 6% of the mean size), and by 0.2 eV at most. The lab check above isn't of these energies.", "sort": "in place of Ru", "distance_from_the_boundary's_plane_A": 1.29, "segregation_energy_eV": {"r²SCAN": -0.17, "PBEsol": -0.18, "RPBE": -0.16}}, "by_coverage": [{"guests_per_nm2": 1.06, "guests'_spacing_along_their_rows_and_between_those_A": [10.1, 9.3], "doubts": ["Some of these results are doubtful; see the notes after them."], "results": {"r²SCAN": {"specific_resistance_fOhm_m2": 0.426, "conductance_per_fOhm_m2": 0.9795, "perfect_crystal's_ballistic_conductance_per_fOhm_m2": 1.68, "percent_of_channels_reflected": 41.7, "program's_estimate_of_the_k_sum's_error_in_the_conductance_percent": 0.9}, "PBEsol": {"specific_resistance_fOhm_m2": 0.428, "conductance_per_fOhm_m2": 0.9749, "perfect_crystal's_ballistic_conductance_per_fOhm_m2": 1.67, "percent_of_channels_reflected": 41.7, "program's_estimate_of_the_k_sum's_error_in_the_conductance_percent": 0.9}, "LAK": {"specific_resistance_fOhm_m2": 0.427, "conductance_per_fOhm_m2": 0.9799, "perfect_crystal's_ballistic_conductance_per_fOhm_m2": 1.69, "percent_of_channels_reflected": 41.9, "program's_estimate_of_the_k_sum's_error_in_the_conductance_percent": 0.9}}, "clean_boundary's_specific_resistance_fOhm_m2": {"r²SCAN": 0.392, "PBEsol": 0.393, "LAK": 0.394}, "added_resistance_fOhm_m2": {"r²SCAN": 0.034, "PBEsol": 0.034, "LAK": 0.034}, "added_as_percent_of_the_clean": {"r²SCAN": 9, "PBEsol": 9, "LAK": 9}, "agreement": "All 3 methods with a value have it raise the resistance, by 9%.", "in_r²SCAN": {"guest's_neighbours_within_1.25_times_its_shortest_bonds_A": {"Ru": [2.5, 2.58, 2.6, 2.61, 2.63, 2.64, 2.64, 2.65, 2.66, 2.75, 2.76]}, "widening_over_the_clean_boundary_A": -0.02, "grains'_slide_from_the_start_A": 0.01, "largest_change_in_a_distance_under_3.5_A_from_the_start_A": 0.01, "guest's_Bader_charge_e": 0.0}, "notes_on_the_results": {"doubts": ["In r²SCAN and PBEsol and LAK this cell or the clean one lacks the second, refined self-consistent run, so their difference is less sure."]}}, {"guests_per_nm2": 4.23, "guests'_spacing_along_their_rows_and_between_those_A": [4.7, 5.0], "doubts": ["Some of these results are doubtful; see the notes after them."], "results": {"r²SCAN": {"specific_resistance_fOhm_m2": 0.501, "conductance_per_fOhm_m2": 0.9117, "perfect_crystal's_ballistic_conductance_per_fOhm_m2": 1.68, "percent_of_channels_reflected": 45.7, "program's_estimate_of_the_k_sum's_error_in_the_conductance_percent": 0.8}, "PBEsol": {"specific_resistance_fOhm_m2": 0.503, "conductance_per_fOhm_m2": 0.9075, "perfect_crystal's_ballistic_conductance_per_fOhm_m2": 1.67, "percent_of_channels_reflected": 45.7, "program's_estimate_of_the_k_sum's_error_in_the_conductance_percent": 0.8}, "LAK": {"specific_resistance_fOhm_m2": 0.502, "conductance_per_fOhm_m2": 0.9132, "perfect_crystal's_ballistic_conductance_per_fOhm_m2": 1.68, "percent_of_channels_reflected": 45.8, "program's_estimate_of_the_k_sum's_error_in_the_conductance_percent": 0.8}}, "clean_boundary's_specific_resistance_fOhm_m2": {"r²SCAN": 0.392, "PBEsol": 0.393, "LAK": 0.394}, "added_resistance_fOhm_m2": {"r²SCAN": 0.109, "PBEsol": 0.11, "LAK": 0.108}, "added_as_percent_of_the_clean": {"r²SCAN": 28, "PBEsol": 28, "LAK": 27}, "agreement": "All 3 methods with a value have it raise the resistance, by 27% to 28%.", "in_r²SCAN": {"guest's_neighbours_within_1.25_times_its_shortest_bonds_A": {"Ru": [2.48, 2.57, 2.59, 2.6, 2.63, 2.64, 2.65, 2.66, 2.66, 2.74, 2.77]}, "widening_over_the_clean_boundary_A": -0.07, "grains'_slide_from_the_start_A": 0.05, "largest_change_in_a_distance_under_3.5_A_from_the_start_A": 0.04, "guest's_Bader_charge_e": 0.01}, "notes_on_the_results": {"doubts": ["In r²SCAN and PBEsol and LAK this cell or the clean one lacks the second, refined self-consistent run, so their difference is less sure."]}}], "the_boundary": {"about": "In r²SCAN, for the clean boundary in the periodic bicrystal. A bond joins atoms within 3.24 Å. An atom is disturbed if its neighbours lie, as a root mean square, over a tenth of the shortest bond from their places in either grain.", "lattice_constants_A": [2.704, 2.704, 4.262], "energy_J_m2": 0.768, "excess_volume_A3_per_A2": 0.13, "repeat's_area_A2": 23.6, "the_boundary's_plane_is": "a mirror", "disturbed_atoms_per_nm2": 25.4, "net_bonds_missing_per_nm2": 8.5, "shortest_distances_A": {"bicrystal": {"Ru–Ru": 2.5}, "bulk": {"Ru–Ru": 2.64}}}, "structure_at_4.23_guests_per_nm2": {"guest's_place_among_the_atoms_between_counted_from_0": 14, "repeat_in_the_plane_A": [[4.6836, 0.0, 0.0], [0.0, 5.0477, 0.0]], "lower_crystal": {"fills_the_heights_below_A": 2.923, "vectors_A": [[4.6836, 0.0, 0.0], [0.0, 5.0477, 0.0], [-2.3418, 0.7243, 1.1417]], "atoms_A": [["Ru", 3.905, 3.428, 5.777], ["Ru", 5.466, 1.628, 6.919]]}, "atoms_between_A": [["Ru", 3.127, 4.505, 3.493], ["Ru", 3.904, 1.984, 3.493], ["Ru", 0.783, 0.188, 4.638], ["Ru", 1.564, 2.71, 4.636], ["Ru", 3.127, 0.907, 5.777], ["Ru", 3.904, 3.434, 5.777], ["Ru", 0.779, 1.63, 6.91], ["Ru", 1.565, 4.152, 6.927], ["Ru", 3.906, 4.882, 8.053], ["Ru", 3.126, 2.352, 8.057], ["Ru", 1.572, 0.568, 9.192], ["Ru", 0.792, 3.096, 9.203], ["Ru", 3.096, 3.803, 10.344], ["Ru", 3.911, 1.27, 10.346], ["Ni", 1.571, 1.977, 11.38], ["Ru", 0.781, 4.518, 11.419], ["Ru", 3.897, 2.692, 12.641], ["Ru", 3.064, 0.195, 12.64], ["Ru", 1.522, 1.977, 13.858], ["Ru", 0.721, 4.491, 13.888], ["Ru", 3.056, 3.784, 14.952], ["Ru", 3.88, 1.259, 14.954], ["Ru", 1.526, 0.554, 16.118], ["Ru", 0.739, 3.066, 16.126], ["Ru", 3.859, 4.864, 17.246], ["Ru", 3.084, 2.349, 17.252], ["Ru", 0.741, 1.607, 18.401], ["Ru", 1.523, 4.134, 18.407], ["Ru", 3.863, 3.416, 19.534], ["Ru", 3.085, 0.893, 19.536], ["Ru", 1.522, 2.694, 20.679], ["Ru", 0.74, 0.168, 20.677], ["Ru", 3.863, 1.965, 21.822], ["Ru", 3.086, 4.491, 21.824]], "upper_crystal": {"fills_the_heights_above_A": 22.392, "vectors_A": [[-4.6836, 0.0, 0.0], [0.0, -5.0477, 0.0], [2.3418, -0.7243, 1.1417]], "atoms_A": [["Ru", 5.425, 1.612, 18.396], ["Ru", 3.864, 3.412, 19.538]]}}, "run_times": ["r²SCAN relaxation between two leads, in our DFT code (58 atoms): 11 s on one H200.", "r²SCAN relaxation of a bicrystal and its third vector, in our DFT code, 2 runs (176 atoms): 83 to 233 s each on 32 vCPUs (AMD EPYC, Intel Xeon).", "r²SCAN relaxation between two leads, in our DFT code, 2 runs (58 to 232 atoms): 91 to 826 s each on 32 vCPUs (AMD EPYC, Intel Xeon).", "r²SCAN transmission in our DFT code (344 atoms): 652 s on one H100.", "PBEsol transmission in our DFT code, 2 runs (86 to 344 atoms): 49 to 796 s each on one H100.", "LAK transmission in our DFT code (344 atoms): 798 s on one H100.", "r²SCAN transmission in our DFT code, 2 runs (86 atoms): 485 to 631 s each on 32 vCPUs (AMD EPYC, Intel Xeon).", "LAK transmission in our DFT code, 2 runs (86 atoms): 782 to 1,089 s each on 32 vCPUs (AMD EPYC 9755).", "r²SCAN relaxation of a bicrystal and its third vector, in our DFT code, 2 runs (44 atoms): 42 to 137 s each on 16 vCPUs (AMD EPYC 9755, Intel Xeon 6975P-C).", "PBEsol transmission in our DFT code (86 atoms): 550 s on 32 vCPUs (AMD EPYC)."]}